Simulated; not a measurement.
{"material": "amorphous As₂₃Sb₂₀Se₅₇", "family": "selector and phase-change alloys", "design": {"base": "Se", "second": "As", "second_percent": 23, "third": "Sb", "third_percent": 20, "fourth": null, "fourth_percent": 0}, "nominal_atomic_percent": {"As": 23.0, "Sb": 20.0, "Se": 57.0}, "method": "One cell of this glass, which learned potentials quenched from the melt and DFT then relaxed. One cell's values scatter about the glass's. The melts were cooled under a load, which was chosen to bring six trial glasses near their measured densities. So fast a quench leaves more disorder than a real glass has, and the composition may really crystallise or unmix. VASP then calculated the cells in r²SCAN+rVV10 at one k-point, without spin. A cell counts as relaxed if no force is over 0.15 eV/Å. A learned potential proposes how the ions follow a strain or a field, and directions in which it slides are pinned. That can leave one cell's modulus a fifth too high. The moduli are Voigt's averages, an upper bound. Neighbours are counted within 0.4 Å of the sum of their covalent radii but not across four-membered rings, and their means are over the atoms. The mean bond length averages each kind of bond's median. The formation energy is from the elements' crystals and molecules, whose runs had their own cutoff and k-meshes, with no correction. The electrons' responses are plain r²SCAN's. The spectrum is of independent electrons on a finer mesh, with the empty bands raised by HSE06's shift. Tauc's line is fitted where α is 100,000 to 400,000 per cm. The index is at 1550 nm, from that spectrum alone. The index leaves out the defects' absorption, below the Tauc gap or under 0.25 eV in r²SCAN. A nearly gapless cell's index can be a fifth from the others'.", "check_against_measurements": {"summary": "Against measurements on chalcogenide films and glasses, this method's mean error, and its root-mean-square error in a change, were: density 3% low and 4% (32 cases, and 1 with no value); Young's modulus 14% low and 20% (32 cases); index 7% high and 11% (18 cases); dielectric constant κ 4% high and 24% (8 cases, and 2 with no value); Tauc gap 22% low and 29% (27 cases). Over amorphous materials of all sorts, they were 1% high and 2% for 50 bond lengths, and 1% high and 13% for 53 coordination numbers. Between like materials the Tauc gap did no better than predicting no change. There were too few cases to judge dielectric constant κ. No formation energy or thermal conductivity was compared.", "properties": {"density": {"bar": "met", "least_change_taken_as_resolved": "10%"}, "Young's modulus": {"bar": "missed, with an error in a change of 20%, against a bar of 13% and 44% for predicting no change", "least_change_taken_as_resolved": "22%"}, "refractive index": {"bar": "missed, with an error in a change of 11%, against a bar of 3.5% and 22% for predicting no change", "least_change_taken_as_resolved": "13%"}, "mean bond length": {"bar": "missed, with an error in a change of 2.7% among films, against a bar of 2% and 22% for predicting no change", "least_change_taken_as_resolved": "4%"}, "mean coordination number": {"bar": "missed, with an error in a change of 13% (15% among films), against a bar of 10% and 69% for predicting no change", "least_change_taken_as_resolved": "17%"}}, "failed": {"Tauc gap, between like materials": "an error in a change of 29%, against a bar of 9% and 24% for predicting no change"}}, "atoms_in_the_cell": {"As": 24, "Sb": 20, "Se": 58}, "density_g_per_cm3": 4.892, "youngs_modulus_gpa": 19.88, "mean_coordination": 2.471, "mean_bond_length_angstrom": 2.534, "formation_energy_ev_per_atom": -0.095, "static_dielectric_constant": 17.688, "refractive_index": 3.16, "tauc_gap_ev": 1.37, "bulk_modulus_gpa": 15.374, "shear_modulus_gpa": 7.739, "electronic_dielectric_constant": 10.039, "hse06_gap_between_levels_at_gamma_ev": 0.647, "failures": [], "structure_from_the_learned_potential": {"cubic_cell_side_angstrom": 14.517, "positions_angstrom": {"As": [[4.215, 3.383, 5.333], [10.321, 12.753, 8.258], [14.492, 5.156, 5.63], [9.46, 11.559, 4.252], [4.883, 6.351, 3.103], [2.166, 2.298, 6.43], [5.735, 13.398, 6.295], [13.344, 5.113, 10.34], [1.754, 4.211, 8.012], [9.744, 6.679, 11.937], [11.135, 5.159, 13.324], [11.174, 6.281, 6.577], [9.495, 1.481, 6.589], [6.109, 11.26, 4.942], [2.377, 7.442, 8.467], [6.927, 9.949, 0.979], [10.428, 2.996, 8.384], [7.15, 8.405, 13.57], [10.448, 10.1, 11.23], [13.321, 3.15, 2.578], [2.914, 8.355, 10.82], [13.15, 12.427, 4.518], [9.095, 3.97, 14.275], [3.375, 0.902, 8.098]], "Sb": [[6.433, 1.667, 12.957], [0.074, 9.145, 6.312], [2.125, 1.312, 0.249], [1.72, 11.446, 1.725], [2.176, 8.087, 0.246], [13.299, 0.436, 7.299], [2.856, 12.482, 9.916], [9.062, 0.275, 0.891], [14.095, 5.757, 0.042], [5.742, 9.317, 8.15], [0.633, 11.384, 12.567], [7.492, 4.805, 5.503], [7.274, 0.606, 8.809], [3.12, 0.24, 4.053], [8.254, 5.881, 1.566], [11.689, 13.334, 12.923], [1.68, 2.978, 11.468], [6.019, 12.378, 13.004], [11.671, 8.403, 3.622], [6.586, 6.352, 10.174]], "Se": [[0.8, 3.814, 3.821], [5.697, 0.524, 4.57], [8.673, 2.525, 9.947], [8.445, 12.921, 9.733], [11.52, 7.948, 10.926], [10.308, 2.582, 1.237], [11.983, 3.566, 11.694], [4.81, 10.626, 14.479], [0.033, 14.355, 3.882], [11.654, 0.023, 9.278], [7.813, 8.588, 9.758], [6.469, 4.271, 2.924], [2.919, 12.81, 12.504], [3.37, 13.195, 6.696], [0.881, 5.524, 11.537], [3.484, 2.165, 2.226], [8.218, 11.559, 14.221], [9.523, 7.982, 13.952], [11.416, 0.643, 5.431], [12.128, 10.768, 12.905], [14.167, 3.312, 8.911], [8.77, 0.44, 12.841], [6.392, 7.829, 3.937], [5.508, 0.59, 10.739], [5.442, 14.42, 0.054], [3.802, 12.612, 2.763], [9.399, 5.146, 7.845], [11.342, 13.559, 0.967], [1.483, 0.26, 9.381], [12.203, 4.33, 5.581], [0.176, 13.887, 1.6], [0.017, 10.678, 3.578], [14.428, 7.661, 8.482], [13.959, 12.481, 6.802], [14.104, 8.424, 0.222], [9.745, 6.976, 4.786], [9.856, 9.946, 2.527], [4.555, 10.031, 10.411], [11.37, 10.746, 9.101], [6.256, 6.359, 14.494], [3.55, 5.665, 5.183], [14.252, 13.804, 12.889], [3.447, 3.466, 9.632], [1.942, 5.678, 1.111], [7.4, 12.371, 3.251], [0.66, 11.111, 9.974], [2.852, 9.087, 2.507], [8.146, 10.554, 6.057], [3.448, 3.172, 13.317], [12.492, 5.353, 2.117], [9.025, 2.856, 4.708], [5.88, 3.42, 7.128], [2.95, 9.251, 7.066], [5.374, 6.758, 7.917], [14.332, 2.728, 0.366], [4.425, 6.679, 11.649], [11.895, 9.724, 5.823], [0.109, 7.257, 4.47]]}}, "structure_relaxed_by_dft": {"cubic_cell_side_angstrom": 14.409, "positions_angstrom": {"As": [[4.178, 3.471, 5.368], [10.245, 12.61, 8.215], [14.353, 5.06, 5.688], [9.26, 11.58, 3.878], [4.856, 6.3, 2.981], [2.14, 2.378, 6.409], [5.395, 13.031, 6.353], [13.214, 4.998, 10.362], [1.582, 4.238, 8.0], [9.593, 6.557, 11.782], [10.954, 5.064, 13.219], [11.264, 6.171, 6.605], [9.341, 1.438, 6.46], [5.931, 11.165, 4.706], [2.713, 7.284, 8.314], [6.674, 9.904, 0.987], [10.392, 2.844, 8.317], [6.985, 8.373, 13.46], [10.468, 9.98, 11.194], [13.224, 3.155, 2.681], [3.142, 8.225, 10.624], [13.044, 12.039, 4.611], [8.926, 3.854, 14.114], [3.297, 1.102, 8.198]], "Sb": [[6.356, 1.752, 12.865], [0.085, 8.99, 6.784], [2.117, 1.256, 0.366], [1.698, 11.166, 1.821], [2.335, 7.924, 0.189], [13.093, 0.47, 7.07], [2.871, 12.462, 9.724], [8.961, 0.191, 0.898], [13.983, 5.696, 0.048], [6.232, 9.714, 8.283], [0.752, 11.472, 12.537], [7.47, 4.896, 5.406], [7.174, 0.545, 8.758], [2.996, 0.071, 4.128], [8.147, 5.832, 1.498], [11.565, 13.175, 12.757], [1.615, 2.778, 11.506], [6.023, 12.399, 12.875], [11.542, 8.525, 3.463], [6.616, 6.251, 9.578]], "Se": [[0.85, 3.919, 3.8], [5.45, 0.607, 5.014], [8.588, 2.449, 9.876], [8.413, 12.777, 9.755], [11.476, 7.788, 10.871], [10.15, 2.525, 1.251], [11.885, 3.408, 11.686], [4.652, 10.621, 14.181], [0.286, 0.175, 3.847], [11.549, 0.101, 9.159], [8.061, 8.469, 9.605], [6.358, 4.221, 2.896], [2.96, 12.981, 12.287], [3.014, 12.968, 6.508], [0.94, 5.349, 11.479], [3.432, 2.062, 2.422], [8.107, 11.42, 14.13], [9.371, 7.885, 13.804], [11.137, 0.325, 5.292], [12.172, 10.63, 12.813], [13.982, 3.189, 8.913], [8.67, 0.399, 12.745], [6.496, 7.695, 3.784], [5.398, 0.634, 10.646], [5.405, 14.403, 0.097], [3.749, 12.525, 2.648], [9.41, 5.083, 7.775], [11.261, 13.371, 0.902], [1.349, 0.243, 9.298], [12.112, 4.143, 5.575], [0.203, 13.684, 1.732], [0.352, 10.459, 3.945], [0.202, 7.353, 8.763], [13.853, 12.404, 6.851], [14.171, 8.37, 0.153], [9.841, 7.12, 4.926], [9.483, 9.706, 2.341], [4.67, 10.058, 10.384], [11.368, 10.654, 9.052], [6.141, 6.248, 14.304], [3.474, 5.719, 5.079], [14.084, 13.829, 12.625], [3.371, 3.271, 9.595], [1.958, 5.535, 1.047], [7.097, 12.482, 3.088], [0.818, 10.9, 9.994], [2.987, 8.885, 2.513], [8.093, 10.726, 5.829], [3.466, 3.092, 13.257], [12.36, 5.341, 2.143], [9.026, 2.916, 4.64], [5.843, 3.635, 7.173], [2.704, 9.192, 6.871], [5.437, 7.353, 7.507], [14.203, 2.655, 0.475], [4.631, 6.447, 11.26], [11.558, 10.252, 5.429], [14.165, 7.278, 4.769]]}}, "run_times": ["melt and quench on a learned NEP in LAMMPS, and an anneal on PET-MAD-S 1.6, 6 runs (98 to 102 atoms): 1,037 to 1,105 s each on 4 vCPUs (AMD EPYC).", "r²SCAN+rVV10 relaxation in VASP, 6 runs (98 to 102 atoms): 384 to 907 s each on 16 vCPUs (AMD EPYC, Intel Xeon).", "r²SCAN response to a field in VASP, 4 runs (98 to 102 atoms): 1,882 to 3,195 s each on 16 vCPUs (AMD EPYC).", "r²SCAN+rVV10 force constants in VASP, 4 runs (98 to 102 atoms): 504 to 713 s each on 16 vCPUs (AMD EPYC).", "r²SCAN+rVV10 elastic constants in VASP, 6 runs (98 to 102 atoms): 573 to 1,424 s each on 16 vCPUs (AMD EPYC, Intel Xeon).", "HSE06 levels in VASP, 4 runs (98 to 102 atoms): 132 to 229 s each on 16 vCPUs (AMD EPYC, Intel Xeon).", "r²SCAN optical spectrum in VASP, 4 runs (98 to 102 atoms): 383 to 834 s each on 16 vCPUs (AMD EPYC, Intel Xeon)."]}